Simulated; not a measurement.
{"formula": "C9H15BN8", "space_group": "P-1", "property": "relaxed structure and formation energy", "method": {"name": "r²SCAN+rVV10", "program": "dft", "known_error": "On molecular and organic crystals with hydrogen in our tests, none with a Hubbard U, it put 14 formation energies 0.1 eV per atom below their measured enthalpies, and made volumes 5% too small, on average. Its competing phases and elements may have used any of our builds. Put on one zero, their energies agreed within 0.13 meV per atom in nine of ten, but about one magnetic run in fifty ended in another state."}, "notes": ["The hull is built from a list of measured and predicted phases of these elements, in the same method. Most of those were relaxed by a learned potential and then loosely by DFT, which in a few left the potential's cell as it was.", "The formation energy leaves out zero-point energy, which matters with so much hydrogen.", "The cohesive energy is relative to free atoms, and not to free molecules.", "An organic compound can lie far above the hull and still keep, since its bonds change only over high barriers.", "The groups are judged by their atoms' distances, and leave out bonds to metals.", "A label such as C1 counts that element's sites, in the structure's order.", "The formation energy is relative to graphite, H₂ molecules, α-rhombohedral B and N₂ molecules.", "Our list of phases has no other structure of this formula, so none was compared.", "In a crystal of molecules, the gap in r²SCAN+rVV10 was typically 35 to 45% narrower than by G₀W₀ in our tests."], "structure": {"cell": {"a": 6.949, "b": 8.809, "c": 10.023, "alpha": 83.29, "beta": 88.76, "gamma": 86.66}, "sites": [["C", "2i", 0.0564, 0.3235, 0.2902], ["C", "2i", 0.1048, 0.31, 0.6649], ["C", "2i", 0.155, 0.1557, 0.8902], ["C", "2i", 0.171, 0.4521, 0.1216], ["C", "2i", 0.2383, 0.0153, 0.9335], ["C", "2i", 0.2631, 0.0503, 0.7122], ["C", "2i", 0.2712, 0.93, 0.3287], ["C", "2i", 0.3998, 0.7312, 0.432], ["C", "2i", 0.4086, 0.8043, 0.8199], ["H", "2i", 0.0488, 0.6934, 0.3516], ["H", "2i", 0.0364, 0.7487, 0.6451], ["H", "2i", 0.0842, 0.2414, 0.9455], ["H", "2i", 0.1323, 0.4107, 0.713], ["H", "2i", 0.1832, 0.3148, 0.5694], ["H", "2i", 0.1985, 0.5077, 0.0216], ["H", "2i", 0.2038, 0.0436, 0.3064], ["H", "2i", 0.2575, 0.9538, 0.0327], ["H", "2i", 0.2972, 0.0279, 0.6101], ["H", "2i", 0.3127, 0.7136, 0.8537], ["H", "2i", 0.4608, 0.6455, 0.5078], ["H", "2i", 0.4232, 0.5076, 0.6964], ["H", "2i", 0.4591, 0.7928, 0.718], ["H", "2i", 0.4859, 0.3966, 0.8799], ["H", "2i", 0.5309, 0.7988, 0.887], ["B", "2i", 0.4577, 0.5662, 0.2335], ["N", "2i", 0.0279, 0.3602, 0.1566], ["N", "2i", 0.1729, 0.1751, 0.7525], ["N", "2i", 0.2064, 0.3857, 0.3371], ["N", "2i", 0.2796, 0.4691, 0.2267], ["N", "2i", 0.304, 0.9522, 0.8208], ["N", "2i", 0.313, 0.8404, 0.2337], ["N", "2i", 0.3216, 0.868, 0.4541], ["N", "2i", 0.3969, 0.7115, 0.3017]], "relaxed_in": "r²SCAN+rVV10", "before_relaxation": {"source": "a measured one from the Crystallography Open Database", "space_group": "P-1", "cell": {"a": 7.132, "b": 8.872, "c": 10.151, "alpha": 83.55, "beta": 86.67, "gamma": 86.5}, "sites": [["C", "2i", 0.0528, 0.3299, 0.2866], ["C", "2i", 0.1176, 0.2995, 0.6641], ["C", "2i", 0.1626, 0.1586, 0.8922], ["C", "2i", 0.1717, 0.4592, 0.1226], ["C", "2i", 0.241, 0.0217, 0.9388], ["C", "2i", 0.2685, 0.0419, 0.7207], ["C", "2i", 0.2679, 0.9313, 0.3355], ["C", "2i", 0.3876, 0.7329, 0.4328], ["C", "2i", 0.4037, 0.7998, 0.8325], ["H", "2i", 0.0199, 0.6966, 0.3373], ["H", "2i", 0.0289, 0.7351, 0.6597], ["H", "2i", 0.1053, 0.2333, 0.9439], ["H", "2i", 0.1573, 0.3935, 0.6937], ["H", "2i", 0.1726, 0.2886, 0.5747], ["H", "2i", 0.1972, 0.5077, 0.0356], ["H", "2i", 0.211, 0.0309, 0.3197], ["H", "2i", 0.2494, 0.9822, 0.0293], ["H", "2i", 0.2986, 0.0198, 0.6323], ["H", "2i", 0.3125, 0.7214, 0.8546], ["H", "2i", 0.4353, 0.658, 0.4987], ["H", "2i", 0.4476, 0.4995, 0.7027], ["H", "2i", 0.4651, 0.788, 0.7451], ["H", "2i", 0.4964, 0.3969, 0.8699], ["H", "2i", 0.4987, 0.7893, 0.8994], ["B", "2i", 0.4483, 0.5694, 0.2342], ["N", "2i", 0.0299, 0.3687, 0.1552], ["N", "2i", 0.1816, 0.1693, 0.7557], ["N", "2i", 0.1968, 0.389, 0.3348], ["N", "2i", 0.2738, 0.474, 0.226], ["N", "2i", 0.3061, 0.9508, 0.83], ["N", "2i", 0.3077, 0.8441, 0.2394], ["N", "2i", 0.3139, 0.8688, 0.4583], ["N", "2i", 0.3866, 0.7137, 0.3045]]}}, "values": {"formation_energy_eV_per_atom": -0.062, "energy_above_hull_meV_per_atom": 252, "cohesive_energy_eV_per_atom": 4.58, "band_gap_eV": 4.95, "gap_is_direct": false, "least_direct_gap_eV": 4.99, "density_g_per_cm3": 1.34, "volume_Å3_per_atom": 9.22, "magnetic_order": "none", "covalent_groups_of_non_metals_per_formula_unit": {"C4H6BN6": 1, "C5H9N2": 1}, "dimensions_of_bonding": 0, "is_polar": false, "nearest_neighbours_Å": {"C–H": 1.08, "H–B": 1.21, "C–N": 1.32}, "neighbours": {"C1, C4, C6, C7 and C8": "1 H at 1.08 Å and 2 N at 1.32 to 1.36 Å (N–C–N 108 to 115°)", "C2 and C9": "3 H at 1.09 Å and 1 N at 1.46 Å", "C3 and C5": "1 H at 1.08 Å, 1 C at 1.36 Å and 1 N at 1.37 Å (C–C–N 107°)", "H1, H2, H3, H4, H5, H6, H7, H8, H9, H10, H11, H13 and H15": "1 C at 1.08 to 1.09 Å", "H12 and H14": "1 B at 1.21 Å", "B": "2 H at 1.21 Å (114° apart) and 2 N at 1.55 Å (N–B–N 109°)", "N1 and N7": "2 C at 1.33 to 1.36 Å (102° apart)", "N2 and N5": "3 C at 1.33 to 1.46 Å", "N3 and N6": "1 C at 1.32 to 1.33 Å and 1 N at 1.36 Å (C–N–N 104°)", "N4 and N8": "1 C at 1.34 Å, 1 N at 1.36 Å (C–N–N 108°) and 1 B at 1.55 Å"}, "lowest_mixture_of_other_formulas": [{"formula": "NH3", "space_group": "P2_13", "share_of_atoms": 0.485, "formation_energy_eV_per_atom": -0.365, "structure_is_from": "the Materials Project"}, {"formula": "C3H6N6", "space_group": "P2_1/c", "share_of_atoms": 0.227, "formation_energy_eV_per_atom": -0.23}, {"formula": "C", "share_of_atoms": 0.227}, {"formula": "BN", "space_group": "P6_3/mmc", "share_of_atoms": 0.061, "formation_energy_eV_per_atom": -1.409, "structure_is_from": "the Materials Project"}], "energy_above_that_mixture_meV_per_atom": 252}, "measured": ["Measured at 90 K: a = 7.132 Å, b = 8.872 Å, c = 10.151 Å, α = 83.55°, β = 86.67° and γ = 86.50° (Zeng et al., Organometallics, 2007; COD 4072877). The relaxed volume is 4.4% smaller. In the measured cell, the relaxed fractional coordinates put every atom but H within 0.14 Å of its measured place, and every H within 0.31 Å. A measured place of H is often rough, above all where it was found with X-rays, which hardly see H and put it too near the atom that it is bonded to."], "notes_on_the_results": {"notes": ["DFT reaches this structure both by itself and after a learned potential has taken the relaxation's first steps. No distortion of lower symmetry was looked for, except any that an order of spins or orbitals brings, so the crystal may be unstable against one.", "The strongest bonds, judged by their lengths, form separate C₄H₆BN₆ and C₅H₉N₂ groups, and the shortest contact between those is H–H at 2.14 Å. That joins two of one kind of part, and not parts of different kinds. Between atoms other than H it is C–N at 3.21 Å.", "No moments survive from a start with parallel spins.", "The band gap is indirect, from the zone-boundary point k = (0, 0, 0.5) to a point near k = (−0.37, 0.04, 0.29). The least direct gap lies at a point near k = (−0.18, 0.1, 0.37). Here k is in the reciprocal axes of the conventional cell."]}, "run_times": {"relaxation_and_ground_state": ["The learned potential PET-MAD, first guess at the structure, which DFT may not use (66 atoms): 47 s on 4 vCPUs (AMD EPYC).", "r²SCAN+rVV10 single point, 2 runs (66 atoms, 18 k-points, spin-polarised): 9 to 24 s each on 16 vCPUs.", "r²SCAN+rVV10 relaxation, 4 runs (66 atoms): from 9 s (18 k-points, 2 steps) to 44 s (12 k-points, 15 steps) on 16 vCPUs, summing to 1.9 min.", "r²SCAN+rVV10 single point with band energies, 3 runs (66 atoms, 18 k-points): from 11 s (bands at 53 k-points) to 19 s (bands at 96 k-points) on 16 vCPUs, summing to 41 s.", "Together these used 53 vCPU-minutes."]}}